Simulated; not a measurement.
{"series": "the step X• + NH₃ → X–NH₂ + H (X is the site's own atom), at the dangling bonds in a stack of HfO₂/SiO₂ on Si(001)", "what_changes": "the site", "about": "These values are gathered from the members' own records, and the series may have further members that aren't given here. A pair of members is compared in the methods that have both. The methods disagree on it if two put it in opposite orders, each by more than any stated margin, and it's otherwise too close to tell if one is within that margin. Signs are counted likewise. A percentage is null where the mean size is within the margin. Agreement between methods doesn't show that they're right.", "quantities": [{"quantity": "the reverse barrier, in eV", "methods_and_checks": ["Plane-wave PAW DFT, with waves that fade out about a cutoff of 510 eV and end at 561, the one k-point (¼, ¼, ¼) and 0.01 eV of Gaussian smearing. A learned potential proposed each route, and r²SCAN and HSE06 each relaxed its ends and its elastic band, unless a member's note says otherwise. The other hybrids are single points on HSE06's path, and the other functionals on r²SCAN's. Each member has its own lowest route, so the partner atoms can differ, as well as what the series changes. A route has a start and an end. Each is this route's own local minimum, with the reactants or the products side by side, and their lowest form can lie well under it. A site alone was relaxed once from the clean stack's structure, with no search for lower forms. Against 10 measured activation energies of H₂'s reaction with dangling bonds and of the H's loss, with zero-point terms, HSE06 was 0.35 eV off on average (16% of their size). That missed our marks, but beat predicting no change between like cases. The others' mean misses were: HISS 0.36 eV (17%), r²SCAN 0.39 eV (18%). At the Si and Ge of a channel, its barriers counted from H₂ in the gas were on average 0.33 eV too low (21%), and its energies to free an H atom 0.48 eV too high (18%). Some of the measured barriers count from H₂ dissolved in the oxide, which could move that first error by 0.1 eV (6%) either way. Those are all in Si, SiGe, SiC or SiO₂, and no other material's, passivant's or step's energy was checked."], "members": [{"member": "a dangling bond on Si, backed by three Si, at H116, 0.6 Å into the Si from interface 4, the lower (001) face of Si under SiO₂", "note": "In HSE06 the step between the relaxed ends differs from its name, as Si131–N290 also forms and Si6–N290 is bonded at both ends. In HSE06 and r²SCAN the H that is given off ends bonded to Si11, and not as a free atom. In r²SCAN the step between the relaxed ends differs from its name, as Si6–N290 is bonded at both ends. In r²SCAN another route's end, with the products placed otherwise, lies 0.93 eV under this one's, so the barrier from there is that much higher. The two paths differ in whether Si131–N290 changes, so some of the functionals' spread may come from that.", "HSE06": 0.43, "HISS": 0.5, "LC-ωPBE": 0.6, "r²SCAN": 0.32, "r²SCAN+rVV10": 0.31, "RPBE": 0.21}, {"member": "a dangling bond on Si, backed by two Si and one O, at H102, 0.6 Å into the Si from interface 1, the upper (001) face of Si under SiO₂", "note": "In HSE06 and r²SCAN the step between the relaxed ends differs from its name, as Si91–N290 is bonded at both ends. In HSE06 and r²SCAN the H that is given off ends bonded to Si92, and not as a free atom. In HSE06 and r²SCAN an atom over 5 Å away moves by over 0.4 Å between the ends, so the energies may include a change in the stack itself. In r²SCAN another route's end, with the products placed otherwise, lies 0.24 eV under this one's, so the barrier from there is that much higher.", "HSE06": 0.86, "HISS": 1.07, "LC-ωPBE": 1.14, "r²SCAN": 0.86, "r²SCAN+rVV10": 0.86, "RPBE": 0.65}], "agreement": {"margin": 0.05, "all methods": {"on_each_member's_sign": {"agree": 2, "disagree": 0}, "on_each_pair's_order": {"agree": 1, "disagree": 0}}, "HISS against HSE06": {"on_each_member's_sign": {"agree": 2, "disagree": 0}, "on_each_pair's_order": {"agree": 1, "disagree": 0}, "mean_difference": 0.14, "mean_absolute_difference_as_percent_of_the_mean_size": 21.7, "mean_absolute_difference_in_changes_between_members_as_percent_of_their_mean_size": 32.6}, "LC-ωPBE against HSE06": {"on_each_member's_sign": {"agree": 2, "disagree": 0}, "on_each_pair's_order": {"agree": 1, "disagree": 0}, "mean_difference": 0.225, "mean_absolute_difference_as_percent_of_the_mean_size": 34.9, "mean_absolute_difference_in_changes_between_members_as_percent_of_their_mean_size": 25.6}, "r²SCAN against HSE06": {"on_each_member's_sign": {"agree": 2, "disagree": 0}, "on_each_pair's_order": {"agree": 1, "disagree": 0}, "mean_difference": -0.055, "mean_absolute_difference_as_percent_of_the_mean_size": 8.5, "mean_absolute_difference_in_changes_between_members_as_percent_of_their_mean_size": 25.6}, "r²SCAN+rVV10 against HSE06": {"on_each_member's_sign": {"agree": 2, "disagree": 0}, "on_each_pair's_order": {"agree": 1, "disagree": 0}, "mean_difference": -0.06, "mean_absolute_difference_as_percent_of_the_mean_size": 9.3, "mean_absolute_difference_in_changes_between_members_as_percent_of_their_mean_size": 27.9}, "RPBE against HSE06": {"on_each_member's_sign": {"agree": 2, "disagree": 0}, "on_each_pair's_order": {"agree": 1, "disagree": 0}, "mean_difference": -0.215, "mean_absolute_difference_as_percent_of_the_mean_size": 33.3, "mean_absolute_difference_in_changes_between_members_as_percent_of_their_mean_size": 2.3}}}, {"quantity": "the top's height over the separated reactants, with the site neutral, any molecule in the gas and any carrier at the band edge of Si, in eV", "methods_and_checks": ["Plane-wave PAW DFT, with waves that fade out about a cutoff of 510 eV and end at 561, the one k-point (¼, ¼, ¼) and 0.01 eV of Gaussian smearing. A learned potential proposed each route, and r²SCAN and HSE06 each relaxed its ends and its elastic band, unless a member's note says otherwise. The other hybrids are single points on HSE06's path, and the other functionals on r²SCAN's. Each member has its own lowest route, so the partner atoms can differ, as well as what the series changes. A route has a start and an end. Each is this route's own local minimum, with the reactants or the products side by side, and their lowest form can lie well under it. A site alone was relaxed once from the clean stack's structure, with no search for lower forms. Against 10 measured activation energies of H₂'s reaction with dangling bonds and of the H's loss, with zero-point terms, HSE06 was 0.35 eV off on average (16% of their size). That missed our marks, but beat predicting no change between like cases. The others' mean misses were: HISS 0.36 eV (17%), r²SCAN 0.39 eV (18%). At the Si and Ge of a channel, its barriers counted from H₂ in the gas were on average 0.33 eV too low (21%), and its energies to free an H atom 0.48 eV too high (18%). Some of the measured barriers count from H₂ dissolved in the oxide, which could move that first error by 0.1 eV (6%) either way. Those are all in Si, SiGe, SiC or SiO₂, and no other material's, passivant's or step's energy was checked."], "members": [{"member": "a dangling bond on Si, backed by three Si, at H116, 0.6 Å into the Si from interface 4, the lower (001) face of Si under SiO₂", "note": "In HSE06 the step between the relaxed ends differs from its name, as Si131–N290 also forms and Si6–N290 is bonded at both ends. In HSE06 and r²SCAN the H that is given off ends bonded to Si11, and not as a free atom. In r²SCAN the step between the relaxed ends differs from its name, as Si6–N290 is bonded at both ends. In r²SCAN another route's end, with the products placed otherwise, lies 0.93 eV under this one's, so the barrier from there is that much higher. The two paths differ in whether Si131–N290 changes, so some of the functionals' spread may come from that.", "HSE06": 1.52, "HISS": 1.66, "LC-ωPBE": 1.76, "r²SCAN": 1.18, "r²SCAN+rVV10": 0.89, "RPBE": 1.88}, {"member": "a dangling bond on Si, backed by two Si and one O, at H102, 0.6 Å into the Si from interface 1, the upper (001) face of Si under SiO₂", "note": "In HSE06 and r²SCAN the step between the relaxed ends differs from its name, as Si91–N290 is bonded at both ends. In HSE06 and r²SCAN the H that is given off ends bonded to Si92, and not as a free atom. In HSE06 and r²SCAN an atom over 5 Å away moves by over 0.4 Å between the ends, so the energies may include a change in the stack itself. In r²SCAN another route's end, with the products placed otherwise, lies 0.24 eV under this one's, so the barrier from there is that much higher.", "HSE06": 0.69, "HISS": 0.76, "LC-ωPBE": 0.81, "r²SCAN": 0.4, "r²SCAN+rVV10": 0.14, "RPBE": 1.14}], "agreement": {"margin": 0.05, "all methods": {"on_each_member's_sign": {"agree": 2, "disagree": 0}, "on_each_pair's_order": {"agree": 1, "disagree": 0}}, "HISS against HSE06": {"on_each_member's_sign": {"agree": 2, "disagree": 0}, "on_each_pair's_order": {"agree": 1, "disagree": 0}, "mean_difference": 0.105, "mean_absolute_difference_as_percent_of_the_mean_size": 9.5, "mean_absolute_difference_in_changes_between_members_as_percent_of_their_mean_size": 8.4}, "LC-ωPBE against HSE06": {"on_each_member's_sign": {"agree": 2, "disagree": 0}, "on_each_pair's_order": {"agree": 1, "disagree": 0}, "mean_difference": 0.18, "mean_absolute_difference_as_percent_of_the_mean_size": 16.3, "mean_absolute_difference_in_changes_between_members_as_percent_of_their_mean_size": 14.5}, "r²SCAN against HSE06": {"on_each_member's_sign": {"agree": 2, "disagree": 0}, "on_each_pair's_order": {"agree": 1, "disagree": 0}, "mean_difference": -0.315, "mean_absolute_difference_as_percent_of_the_mean_size": 28.5, "mean_absolute_difference_in_changes_between_members_as_percent_of_their_mean_size": 6.0}, "r²SCAN+rVV10 against HSE06": {"on_each_member's_sign": {"agree": 2, "disagree": 0}, "on_each_pair's_order": {"agree": 1, "disagree": 0}, "mean_difference": -0.59, "mean_absolute_difference_as_percent_of_the_mean_size": 53.4, "mean_absolute_difference_in_changes_between_members_as_percent_of_their_mean_size": 9.6}, "RPBE against HSE06": {"on_each_member's_sign": {"agree": 2, "disagree": 0}, "on_each_pair's_order": {"agree": 1, "disagree": 0}, "mean_difference": 0.405, "mean_absolute_difference_as_percent_of_the_mean_size": 36.7, "mean_absolute_difference_in_changes_between_members_as_percent_of_their_mean_size": 10.8}}}]}